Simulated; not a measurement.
{"formula": "Ag2SnTe2Se", "space_group": "Cmc2_1", "property": "band gap", "method": {"name": "HSE06, without phonons or spin–orbit coupling, but for the values that name the coupling", "program": "dft", "known_error": "In our tests on 80 compounds of Cu or Ag, HSE06 missed the measured gap by 0.35 eV on average, and was usually too narrow."}, "notes": ["The change that spin–orbit coupling makes to the gap is from HSE06 made self-consistent with it.", "The remaining notes are on the crystal's structure and ground state.", "The ground state's two gaps alone don't show whether spin–orbit coupling has inverted the bands."], "caution": "Some of these results are doubtful; see the notes after them.", "structure": {"cell": {"a": 13.449, "b": 7.629, "c": 7.246}, "sites": [["Ag", "8b", 0.1559, 0.1683, 0], ["Sn", "4a", 0, 0.3402, 0.494], ["Te", "8b", 0.1681, 0.1746, 0.379], ["Se", "4a", 0, 0.3385, 0.8631]], "relaxed_in": "r²SCAN+rVV10", "starting_structure": "a calculated one from the Alexandria database"}, "values": {"band_gap_eV": 0.54, "gap_type": "direct", "valence_top_at": "Γ", "conduction_bottom_at": "Γ", "least_direct_gap_eV": 0.54, "band_gap_with_spin_orbit_eV": 0.37, "least_direct_gap_with_spin_orbit_eV": 0.37}, "ground_state": {"method": "r²SCAN+rVV10", "program": "dft", "energy_above_hull_meV_per_atom": 58, "band_gap_eV": 0.17, "band_gap_with_spin_orbit_eV": 0.08, "magnetic_order": "none"}, "notes_on_the_results": {"notes": ["In so narrow a gap the coupling may have inverted the bands, which this calculation doesn't check."]}, "run_times": {"this_property": ["HSE06 single point with band energies, 4 runs (12 atoms): from 63 s (3×3×3 k-mesh, bands at 5 k-points) to 3.1 min (48 k-points, bands at 4 k-points) on 16 vCPUs, summing to 6.5 min.", "HSE06 single point, 2 runs (12 atoms): 38 s (3×3×3 k-mesh) and 9.0 min (48 k-points) on 16 vCPUs (AMD EPYC).", "HSE06+SOC single point with band energies, 4 runs (12 atoms, 3×3×3 k-mesh): from 4.3 min (bands at 2 k-points) to 19 min (bands at 13 k-points) on 16 vCPUs, summing to 50 min.", "Together these used 18 vCPU-hours."]}}